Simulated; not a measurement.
{"formula": "CuNb4S8", "space_group": "P6_3/mmc", "property": "relaxed structure and formation energy", "method": {"name": "r²SCAN", "program": "dft", "known_error": "On compounds other than oxides and halides in our tests, it missed measured formation enthalpies by 0.06 eV per atom and volumes by 1.6% on average. Its competing phases and elements may have used any of our builds. Put on one zero, their energies agreed within 0.13 meV per atom in nine of ten, but about one magnetic run in fifty ended in another state."}, "notes": ["A learned potential took the relaxation's first steps, and DFT finished it. No distortion of lower symmetry was looked for, except any that an order of spins or orbitals brings, so the crystal may be unstable against one.", "The hull is built from a list of measured and predicted phases of these elements, in the same method. Most of those were relaxed by a learned potential and then loosely by DFT, which in a few left the potential's cell as it was.", "In our tests the cohesive energies of 22 transition metals missed by 0.4 eV per atom on average, and a compound carries its elements' errors in proportion.", "The states at the Fermi level are averaged over about 0.1 eV.", "A label such as Nb1 counts that element's sites, in the structure's order.", "The formation energy is relative to fcc Cu, bcc Nb and orthorhombic S₈.", "This is the lowest state found from seven collinear starts."], "caution": "Some of these results are doubtful; see the notes after them.", "values": {"formation_energy_eV_per_atom": -1.166, "energy_above_hull_meV_per_atom": 12, "cohesive_energy_eV_per_atom": 5.26, "band_gap_eV": 0.0, "states_at_fermi_level_per_eV_per_atom": 0.54, "unenhanced_sommerfeld_coefficient_mJ_per_K2_per_mol_of_atoms": 1.28, "density_g_per_cm3": 4.84, "volume_Å3_per_atom": 18.24, "magnetic_order": "none", "kind_of_order_is_decided_in_this_method": false, "dimensions_of_bonding": 3, "is_polar": false, "nearest_neighbours_Å": {"Nb–S": 2.45, "Cu–S": 2.47}, "neighbours": {"Cu": "6 S at 2.47 Å and 2 Nb at 3.04 Å [CuS₆ octahedron, angles 87 to 93°]", "Nb1": "6 S at 2.49 Å, 2 Cu at 3.04 Å and 6 Nb at 3.36 Å [NbS₆ trigonal prism]", "Nb2": "6 S (2 at 2.45 and 4 at 2.50 Å) and 4 Nb (2 at 3.21 and 2 at 3.36 Å) [NbS₆ trigonal prism]", "S1": "3 Nb at 2.45 Å", "S2": "1 Cu at 2.47 Å and 3 Nb (1 at 2.49 and 2 at 2.50 Å)"}, "lowest_mixture_of_other_formulas": [{"formula": "CuNb3S6", "space_group": "Cmc2_1", "share_of_atoms": 0.769, "formation_energy_eV_per_atom": -1.159, "structure_is_from": "our own calculations"}, {"formula": "NbS2", "space_group": "R3m", "share_of_atoms": 0.231, "formation_energy_eV_per_atom": -1.213, "structure_is_from": "the Materials Project"}], "energy_above_that_mixture_meV_per_atom": 6}, "structure": {"cell": {"a": 6.711, "c": 12.16}, "sites": [["Cu", "2a", 0, 0, 0], ["Nb", "2b", 0, 0, 0.25], ["Nb", "6h", 0.4929, 0.9858, 0.25], ["S", "4f", "1/3", "2/3", 0.1179], ["S", "12k", 0.1684, 0.3368, 0.6236]], "relaxed_in": "r²SCAN", "before_relaxation": {"source": "a guess, made by putting other elements into another crystal's structure, and relaxing or resizing it with learned potentials", "space_group": "P6_3/mmc", "cell": {"a": 6.745, "c": 12.193}, "sites": [["Cu", "2a", 0, 0, 0], ["Nb", "2b", 0, 0, 0.25], ["Nb", "6h", 0.4941, 0.9882, 0.25], ["S", "4f", "1/3", "2/3", 0.1199], ["S", "12k", 0.168, 0.336, 0.6245]]}}, "notes_on_the_results": {"notes": ["Through its 6 S, Cu shares faces with 2 Nb, and corners with 12 Nb. Through its 6 S, Nb1 shares faces with 2 Cu, and edges with 6 Nb. Through its 6 S, Nb2 shares edges with 6 Nb, and corners with 4 Cu.", "The crystal lies 12 meV per atom above another structure of this formula, one from our own calculations in space group P1. That structure has a formation energy of −1.177 eV per atom and 19.5 Å³ per atom, and is listed with 13 atoms in its primitive cell. On its own mesh of k-points, that structure's gap is zero in r²SCAN (a full calculation may find another magnetic order, and a gap that differs by about 1 eV).", "The relaxed crystal is itself among the listed phases, one built by analogy with a form of NiNb₄S₈.", "The magnetic order is undecided, since the lowest states are too close to rank with confidence. One of them has a net moment of 0.4 μB per formula unit, and the values are for another."]}, "run_times": {"relaxation_and_ground_state": ["The learned potential PET-MAD, first guess at the structure, which DFT may not use (26 atoms): 12 s on 4 vCPUs (AMD EPYC).", "r²SCAN single point, 4 runs (26 atoms): from 12 s (81 k-points, light settings) to 32 s (32 k-points, spin-polarised) on 4 vCPUs (AMD EPYC), summing to 79 s.", "r²SCAN single point, 8 runs: from 10 s (26 atoms, 81 k-points, spin-polarised, light settings) to 3.1 min (52 atoms, 54 k-points, spin-polarised, light settings) on 16 vCPUs (AMD EPYC), summing to 6.3 min.", "r²SCAN relaxation (26 atoms, 108 k-points, 6 steps): 18 s on 16 vCPUs (AMD EPYC).", "r²SCAN single point with band energies (26 atoms, 144 k-points, bands at 64 k-points): 18 s on 16 vCPUs (AMD EPYC).", "Together these used 1.9 vCPU-hours."]}}